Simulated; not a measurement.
{"formula": "Ni5Cu4", "space_group": "I4/mmm", "property": "magnetic ordering temperature, exchange couplings and magnons", "method": {"name": "r²SCAN linear response, with a classical Monte Carlo", "program": "The DFT code and UppASD 6.0.2"}, "notes": ["The spins are turned slightly, with all the electrons free to relax, and the energy is mapped on E = −Σ J e·e over pairs of unit vectors, so a positive J favours parallel spins.", "The Curie–Weiss temperature is much rougher than an ordering temperature, and can have the wrong sign where couplings compete.", "A coupling's neighbours are the number of such pairs that an atom of its first site has, on average.", "An element's sites are numbered as they come in the structure.", "The remaining notes are on the crystal's structure and ground state.", "r²SCAN can give a metal moments that are too large, or that the real one lacks, and can choose the wrong order."], "caution": "Some of these results are doubtful; see the notes after them.", "structure": {"cell": {"a": 7.454, "c": 3.518}, "sites": [["Ni", "2a", 0, 0, 0], ["Ni", "8h", 0.3355, 0.3355, 0], ["Cu", "8i", 0.331, 0, 0]], "relaxed_in": "r²SCAN", "starting_structure": "a calculated one from the Alexandria database"}, "values": {"curie_temperature_K": 226, "mean_field_temperature_K": 339, "curie_weiss_temperature_K": 339, "model_keeps_the_order": true, "magnon_bandwidth_meV": 592, "mean_spins_with_what_they_induce_μB": {"Ni1": 0.49, "Ni2": 0.53}, "chief_couplings": [{"pair": "Ni2–Ni2", "distance_Å": 2.45, "neighbours": 2, "J_meV": 18.3}, {"pair": "Ni2–Ni2", "distance_Å": 2.52, "neighbours": 2, "J_meV": 14.8}, {"pair": "Ni2–Ni2", "distance_Å": 3.47, "neighbours": 1, "J_meV": -3.3}, {"pair": "Ni2–Ni2", "distance_Å": 3.52, "neighbours": 2, "J_meV": -1.7}, {"pair": "Ni2–Ni2", "distance_Å": 4.29, "neighbours": 4, "J_meV": 1.7}, {"pair": "Ni2–Ni2", "distance_Å": 4.31, "neighbours": 8, "J_meV": 1.5}, {"pair": "Ni1–Ni2", "distance_Å": 2.47, "neighbours": 8, "J_meV": 10.5}, {"pair": "Ni1–Ni2", "distance_Å": 3.54, "neighbours": 4, "J_meV": -1.9}, {"pair": "Ni1–Ni1", "distance_Å": 3.52, "neighbours": 2, "J_meV": -2.4}]}, "ground_state": {"method": "r²SCAN", "program": "dft", "energy_above_hull_meV_per_atom": 58, "magnetic_order": "ferromagnetic", "kind_of_order_is_decided_in_this_method": false}, "notes_on_the_results": {"notes": ["In this calculation it is a metal.", "All of one atom's couplings add up to: Ni1 +75.3, Ni2 +90.4 meV. The model fades them out between 12 and 24 Å, and each sum is of the faded ones, though the chief couplings are given whole.", "In the model this order is stable against every small turn, so no spiral, canting or other order lies lower.", "Moments this small change their size as they turn, which the model leaves out, so the temperatures may be wrong by a factor of two or more. Couplings that oppose this order cancel 35% of those that favour it. The Monte Carlo's figure is sensitive to errors in that share.", "The magnons are from linear spin-wave theory without anisotropy, and the stiffness D of ħω = Dq² is 402 meV Å², the geometric mean of three principal values that run from 370 to 480. That is an exchange stiffness A of 4.3 pJ/m. But the long waves depend too much on distant couplings for that to be given as a value. The higher magnons would be broadened by the electrons' spin flips. The model holds these small moments at a fixed size, so its magnons may be far off.", "The response is on a k-mesh of 1,029 points, with a smearing of 0.1 eV.", "A metal's distant couplings converge slowly. In our test on 142 metals of up to 16 atoms, by the force theorem, a k-mesh 1.5 times as fine, with the couplings faded out by 36 Å, changed the mean-field temperature by a median 1%. It changed those stiffnesses and magnon speeds that we would give as values by a median 3%, and one in ten by over 14%, and it reversed the order's stability against small turns in 9 of the metals.", "The remaining notes are on the crystal's structure and ground state.", "The magnetic order is undecided, since the lowest states are too close to rank with confidence."]}, "run_times": {"this_property": ["r²SCAN single point (9 atoms, 160 k-points, spin-polarised, light settings): 15 s on 4 vCPUs (Intel Xeon).", "r²SCAN single point with exchange couplings (9 atoms, 1,029 k-points, spin-polarised): 5.9 min on 8 vCPUs (Intel Xeon).", "UppASD, classical Heisenberg Monte Carlo temperature scan with the model's ground state and spin waves (5 spins and 7,520 couplings per cell, supercells of some thousands of spins): 9.4 min on 4 vCPUs (AMD EPYC).", "Together these used 86 vCPU-minutes."]}}